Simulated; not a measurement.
{"formula": "MoN", "space_group": "P6_3/mmc", "property": "dilute substitutional solute", "of": {"solute": "Al"}, "method": {"name": "r²SCAN supercell, relaxed in a fixed cell and corrected for its strain", "program": "dft", "known_error": "In pure non-magnetic metals, plain r²SCAN missed 22 measured heats of solution by 0.13 eV on average and up to 0.5, 32 changes of volume by 0.6 Å³ and up to 3.8, with transition metals' the worst, and 18 bindings with a vacancy by 0.07 eV and up to 0.2, and all three heats at saturation were 0.3 to 0.7 eV too high; no compound was checked."}, "notes": ["One atom of Al took the place of one of Mo or N in a supercell of 96 atoms that repeats every 9.9 Å, and the atoms were relaxed in the fixed cell. Each of three unlike sites was calculated.", "No site between the atoms was calculated. Each relaxation kept its starting symmetry, so a lower form with less would have been missed. Zero-point motion and the entropy of vibrations are left out.", "An element's sites are numbered in the order in which the structure lists them."], "caution": "The crystal's structure or ground state is in some doubt; see the notes after the results.", "structure": {"cell": {"a": 2.846, "c": 11.392}, "sites": [["Mo", "2a", 0, 0, 0], ["Mo", "2b", 0, 0, 0.25], ["N", "4f", "1/3", "2/3", 0.1302]], "relaxed_in": "r²SCAN", "starting_structure": "a calculated one from the Materials Project"}, "values": {"replaces": "Mo", "site": ["Mo", "2b", 0, 0, 0.25], "heat_of_solution_from_its_element_eV": -0.7, "chemical_potential_of_the_replaced_atom_for_that_heat_from_its_element_eV": 0.0, "heat_of_solution_at_saturation_eV": 1.47, "change_of_volume_Å3_per_solute_atom": -2.8}, "ground_state": {"method": "r²SCAN", "program": "dft", "energy_above_hull_meV_per_atom": 47, "magnetic_order": "none"}, "notes_on_the_results": {"notes": ["Its heat of solution on Mo2 is −0.70 eV, counted from fcc Al (space group Fm-3m), so dissolving it gives off heat. That is for the growth of the host that favours the solute most, with a chemical potential, counted from the element at 0 K, of 0.00 eV for Mo, in equilibrium with solid Mo₅N₆ (structure by analogy). It would be −0.17 eV on Mo1 and 4.27 eV on N, in the growth that favours each. At saturation the heat on Mo2 is 1.47 eV, with chemical potentials, counted from the elements at 0 K, of −2.17 eV for Al and 0.00 eV for Mo, in equilibrium with solid AlN from the Materials Project. The higher that is, the less dissolves. The host lies 47 meV per atom above its competing phases, which set the chemical potentials. Its own atoms' are on average that much higher, and one element's may be several times that, which would shift the heats.", "Relaxing moves the nearest atoms: 6 N by 0.05 Å inwards on average. By the cell's stress and the host's bulk modulus, each atom of Al would shrink the crystal by 2.8 Å³, or 28% of a mean atom's volume. No moment was put on the solute.", "The remaining notes are on the crystal's structure and ground state.", "Another structure of this formula, a measured one (COD 1532798) in space group P6_3mc, lies 14 meV per atom below the crystal."]}, "run_times": {"this_property": ["Choice of a supercell: 2 s on 16 vCPUs (Intel Xeon).", "r²SCAN single point, 3 runs (8 atoms, 2,160 k-points): 9 to 11 s each on 4 vCPUs (AMD EPYC), summing to 30 s.", "r²SCAN single point, 6 runs (96 atoms): from 46 s to 2.6 min (both of those: 3×3×3 k-mesh, spin-polarised) on 16 vCPUs, summing to 11 min.", "r²SCAN relaxation in a fixed cell, 6 runs (96 atoms, 3×3×3 k-mesh): from 36 s (4 steps) to 1.8 min (5 steps) on 16 vCPUs (AMD EPYC), summing to 6.6 min.", "Together these used 4.7 vCPU-hours.", "Its runs, timed or not, include those on the perfect crystal, but not any shared ones behind its elements' energies and its competing phases."]}}